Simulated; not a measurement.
{"formula": "Ca3Ge0.619Sn0.381O", "space_group": "Pm-3m", "property": "random alloy", "of": {"alloy": "Ca3Ge1-xSnxO", "x": 0.381}, "method": {"name": "r²SCAN on a special quasirandom cell of 105 atoms, at 0 K and without the entropy of mixing; the gap is HSE06's without spin–orbit coupling, self-consistent on one k-point, plus what a dense mesh adds in the end members, and with degenerate band edges averaged", "program": "The DFT code, and icet 4.0 for the arrangement", "known_error": "In our tests on 27 semiconductors to which it gave under 1 eV, HSE06 missed the measured gap by 0.2 eV on average; in 15 alloys, mostly of tetrahedral semiconductors, its bowing was 0.2 eV off on average."}, "notes": ["The distances are means over each shared site's 12 nearest atoms."], "caution": "Some of these results are doubtful; see the notes after them.", "values": {"band_gap_eV": 0.44, "band_gap_with_spin_orbit_eV": null, "gap_type": "direct", "valence_top_at": "Γ", "conduction_bottom_at": "Γ", "bowing_at_this_x_eV": 0.01, "end_members_gaps_in_this_structure_eV": {"Ca3GeO": 0.48, "Ca3SnO": 0.37}, "mixing_energy_meV_per_atom": 2.7, "interaction_parameter_eV_per_shared_site": 0.058, "formation_energy_eV_per_atom": -1.764, "density_g_per_cm3": 3.51, "volume_Å3_per_atom": 21.4, "volume_above_vegards_law_percent": 0.0, "mean_nearest_neighbour_distances_Å": {"Ca–Ge": 3.34, "Ca–Sn": 3.38}}, "structure": {"cell": {"a": 4.748}, "sites": [["Ca", "3c", 0, 0.5, 0.5], [{"Ge": 0.619, "Sn": 0.381}, "1a", 0, 0, 0], ["O", "1b", 0.5, 0.5, 0.5]], "relaxed_in": "r²SCAN", "starting_structure": "one between the relaxed Ca3GeO and Ca3SnO, both begun in the structure of Ca3GeO, which is a calculated one from the Materials Project"}, "ground_state": {"method": "r²SCAN", "program": "dft", "energy_above_hull_meV_per_atom": 3}, "notes_on_the_results": {"notes": ["The gap with spin–orbit coupling has no value, since the coupling may have inverted r²SCAN's bands, whose gap is 0.20 eV without it. Taken as it stands, the coupling's change of −0.08 eV would give 0.36 eV.", "By a learned potential, Ca3GeO would distort in this structure and gain 2 meV per atom. Its energy and volume leave that out, while the alloy's cell was free to distort, so the mixing energy may be too low, and the departure from Vegard's law may be the distortion's.", "The structure is the supercell's average, in Ca3GeO's symmetry, and the atoms lie up to 0.06 Å from its sites. A learned potential took the relaxation's first steps, and DFT finished it.", "The formation energy is relative to fcc Ca, diamond Ge, grey Sn and O₂ molecules."]}, "run_times": {"this_property": ["r²SCAN single point, 4 runs (5 atoms): from 4 s (108 k-points, light settings) to 6 s (500 k-points) on 4 vCPUs (AMD EPYC), summing to 21 s.", "r²SCAN relaxation (5 atoms, 256 k-points, 3 steps): 6 s on 4 vCPUs (AMD EPYC).", "r²SCAN single point with band energies, 4 runs (5 atoms, 256 k-points): from 5 s (bands at 2 k-points) to 8 s (bands at 55 k-points) on 4 vCPUs (AMD EPYC), summing to 23 s.", "The learned potential PET-MAD, first guess at the structure, which DFT may not use (5 atoms): 12 s on 4 vCPUs (AMD EPYC).", "r²SCAN single point, 6 runs (5 atoms): from 5 s (5×5×5 k-mesh, light settings) to 11 s (168 k-points) on 4 vCPUs (Intel Xeon), summing to 45 s.", "r²SCAN relaxation (5 atoms, 256 k-points, 4 steps): 8 s on 4 vCPUs (Intel Xeon).", "r²SCAN relaxation (105 atoms, 2×2×2 k-mesh, 4 steps): 2.8 min on 16 vCPUs (Intel Xeon).", "r²SCAN single point with band energies, 6 runs (5 atoms): from 4 s (256 k-points, bands at 3 k-points) to 11 s (256 k-points, bands at 72 k-points) on 4 vCPUs (Intel Xeon), summing to 39 s.", "r²SCAN single point with band energies (105 atoms, 1 k-point, bands at 1 k-point): 26 s on 16 vCPUs (Intel Xeon).", "The learned potential PET-MAD, relaxations of the shaken end members, with the choice of their supercell (105 atoms): 1.9 min on 4 vCPUs (Intel Xeon).", "HSE06 single point with band energies, 4 runs (5 atoms, bands at 1 k-point): from 5 s to 16 s (both of those: 128 k-points) on 16 vCPUs (AMD EPYC), summing to 35 s.", "icet and the learned potential PET-MAD, search for a special quasirandom structure, and its relaxation to start DFT from (105 atoms): 31 s on 4 vCPUs (Intel Xeon).", "r²SCAN+SOC single point with band energies, 2 runs (5 atoms, 21 k-points, bands at 1 k-point): 7 to 11 s each on 4 vCPUs (Intel Xeon).", "r²SCAN+SOC single point with band energies (105 atoms, 1 k-point, bands at 1 k-point): 3.5 min on 16 vCPUs (Intel Xeon).", "HSE06 single point with unfolded bands (105 atoms, 1 k-point, bands at 1 k-point): 25 min on 32 vCPUs (Intel Xeon).", "Together these used 15 vCPU-hours.", "Its runs, timed or not, include those on its pure end members."]}}